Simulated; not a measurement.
{"conductor": "Cu (fcc)", "grain_boundary": "asymmetric 52.2° boundary (3 -4 0)/(2 -11 10) (Σ75)", "guest": "O", "series": ["One O atom in each repeat of the asymmetric 52.2° boundary (3 -4 0)/(2 -11 10) (Σ75) of Cu (fcc)"], "method_of_the_energies": "Plane-wave PAW DFT in our DFT code, at 0 K, without vibrations or spin–orbit coupling. The periodic cell has 251 atoms, and two boundaries about 15 Å apart, which an inversion makes alike. r²SCAN relaxed its atoms (to 0.015 eV/Å, on a coarser mesh, and without the program's test for saddles) and its third vector. The energies are single points on a mesh of 20 k-points in the whole zone, in a single layer along the normal, with a Gaussian smearing of 0.15 eV extrapolated to none, and with the search for lower electronic states on. Those in PBEsol and RPBE are on r²SCAN's structures, scaled evenly to each method's own bulk volume. The plane waves fade out smoothly around 540 eV in r²SCAN, 510 eV in PBEsol and 510 eV in RPBE. The segregation energy is the cost of moving the guest to the boundary from the perfect crystal, so a negative one favours the boundary. In the perfect crystal the guest has the lowest of 3 forms that r²SCAN relaxed, in holes that a learned potential proposed or in an atom's place. That cell is fixed, and has 144 sites and 78 k-points. Any of the host's atoms that are gained or lost count at the bulk's energy. The clean boundary has the same cutoffs and k-points.", "method_of_the_resistance": "Landauer transmission at zero bias between two semi-infinite perfect crystals, from plane-wave PAW DFT in our DFT code, in r²SCAN, PBEsol and LAK (the meta-GGA of Lebeda, Aschebrock and Kümmel), all on one structure. The junction's potential comes from a slab of 379 atoms, with about 15 Å or more of each crystal, k-points that span 38 Å or more, a Gaussian smearing of 0.1 eV and no search for lower electronic states. Each crystal's potential comes from a bulk run of its own. The plane waves fade out smoothly around 540 eV in r²SCAN, 510 eV in PBEsol and 570 eV in LAK. The conductance per area, G, is averaged over the electrons' energies at 300 K, with the atoms at rest, and is summed over 62 inequivalent k-points in r²SCAN, on a fixed mesh of 12×10. With G₁ and G₂ the perfect crystals' ballistic conductances, the specific resistance is 1/G − (1/G₁ + 1/G₂)/2, a formula that takes the arriving electrons' directions to be randomised. 1 fΩ m² is 10⁻¹⁵ Ω m². The junction is one boundary of the periodic cell, cut midway to the next on each side, and not relaxed again. The program's second, refined self-consistent run was left out.", "structure_found_by": "The clean boundary is the lowest that r²SCAN relaxed after a search on learned potentials. The learned potential PET-MAD relaxed one O atom in each of 176 of the boundary's holes, which gave 96 unlike sites that lie within 4 Å of its plane and beside a disturbed atom. This series takes that potential's three lowest, and others spread evenly over its ranks. This one was number 50 from the lowest, and r²SCAN relaxed it, with no annealing. The guests repeat with the cell.", "tests": "For three lone O and C atoms at such boundaries in Ru and Cu, finer meshes at the boundary changed the segregation energy by at most 0.025 eV (2.5%). A finer sum over k-points, with 15 Å of each crystal in place of 11, changed the added resistance by at most 3% of itself. Thicker grains weren't tested with a guest. Without one, grains about 1.7 times as thick changed the resistance by 7% in MoSi2, by 4% in Cu and by under 2% in seven other conductors. On 15 ordered grain boundaries in 11 conductors, 25 Å of each crystal in the slab changed the resistance by at most 0.5%. As a second code, SIESTA with TBtrans repeated 21 of our smaller general boundaries and faults in PBEsol, on the same structures and by the same formula. Of those, 9 had guests, and all were drawn at random. Our DFT code's whole resistance differed from SIESTA's by a median 0.9%, and by at most 19%.", "lab_check": "We found no usable measurement of what a known amount of an impurity adds to a boundary's resistance. On elemental metals' clean boundaries this method missed its lab check, as in earlier studies, since real polycrystals resisted up to several times as much. These energies haven't been compared with measurements.", "geometry": {"chosen": "At random, from the boundaries with unlike planes on the two sides that fit a small periodic cell, are turned by over 15° and lie over 10° from a symmetric one, leaving out those near Σ3 to Σ11. It stands for a general boundary, but isn't a draw from a real film's.", "lower grain": {"plane": "(3 -4 0)", "along_x": "[4 3 1]"}, "upper grain": {"plane": "(2 -11 10)", "along_x": "[5 0 -1]"}, "disorientation_deg": 52.2, "that_smallest_equivalent_rotation's_axis_from_the_boundary's_normal_deg": 90, "sigma": 75, "largest_strain_of_either_grain_in_the_plane_percent": 0.0, "r²SCAN_lattice_constants_A": [3.576, 3.576, 3.576]}, "guests_per_nm2": 1.04, "segregation_energy_eV": {"r²SCAN": -0.8, "PBEsol": -0.81, "RPBE": -0.7}, "resistance": {"r²SCAN": {"specific_resistance_fOhm_m2": 0.318, "conductance_per_fOhm_m2": 0.8519, "perfect_crystal's_ballistic_conductance_per_fOhm_m2": 1.17, "percent_of_channels_reflected": 27.1, "percent_that_must_reflect_for_want_of_a_channel_at_the_same_wavevector_of_this_cell": 3.0, "change_in_the_resistance_on_every_other_k_point_percent": 0.7}, "PBEsol": {"specific_resistance_fOhm_m2": 0.315, "conductance_per_fOhm_m2": 0.8542, "perfect_crystal's_ballistic_conductance_per_fOhm_m2": 1.17, "percent_of_channels_reflected": 26.9, "percent_that_must_reflect_for_want_of_a_channel_at_the_same_wavevector_of_this_cell": 3.0, "change_in_the_resistance_on_every_other_k_point_percent": 0.7}, "LAK": {"specific_resistance_fOhm_m2": 0.325, "conductance_per_fOhm_m2": 0.8456, "perfect_crystal's_ballistic_conductance_per_fOhm_m2": 1.17, "percent_of_channels_reflected": 27.5, "percent_that_must_reflect_for_want_of_a_channel_at_the_same_wavevector_of_this_cell": 3.0, "change_in_the_resistance_on_every_other_k_point_percent": 0.4}}, "its_range_across_methods_as_percent_of_their_mean": 3.1, "resistivity_that_one_such_boundary_across_a_line_every_10_nm_would_add_uOhm_cm": {"r²SCAN": 3.18, "PBEsol": 3.15, "LAK": 3.25}, "the_clean_boundary": {"r²SCAN_energy_J_m2": 0.93, "specific_resistance_fOhm_m2": {"r²SCAN": 0.196, "PBEsol": 0.195, "LAK": 0.202}}, "added_resistance": {"fOhm_m2": {"r²SCAN": 0.122, "PBEsol": 0.12, "LAK": 0.123}, "as_percent_of_the_clean": {"r²SCAN": 62.2, "PBEsol": 61.5, "LAK": 61.1}, "agreement": "Every method has the resistance rise.", "fOhm_m2_on_every_other_k_point": {"r²SCAN": 0.121, "PBEsol": 0.12, "LAK": 0.123}}, "the_boundary": {"about": "In r²SCAN, against the perfect crystal with as many atoms. An atom is disturbed if its dozen or so nearest neighbours lie, as a root mean square, over 0.25 Å from their places on either side. Those counts, the distances and the holes are of the host's atoms alone. A guest's neighbours reach to 1.25 times its shortest bond to another element, allowing for the atoms' sizes.", "guests": [{"height_over_the_boundary's_plane_A": -0.6, "neighbours_A": [["Cu", 1.93], ["Cu", 1.94], ["Cu", 1.95], ["Cu", 1.97], ["Cu", 1.99]], "Voronoi_volume_A3": 9.2, "Bader_charge_e": -1.12}], "the_guest_in_the_bulk": {"sort": "an added atom", "neighbours_A": [["Cu", 1.96], ["Cu", 1.96], ["Cu", 1.97], ["Cu", 1.97], ["Cu", 1.97], ["Cu", 1.97]], "Voronoi_volume_A3": 7.6, "Bader_charge_e": -1.17}, "farthest_that_a_host_atom_moved_A": 0.29, "with_the_guests": {"repeat's_area_A2": 95.9, "excess_volume_A3_per_A2": 0.32, "disturbed_atoms_per_nm2": 37.5, "thickness_of_their_layer_A": 6.0, "change_in_pairs_within_3.05_A_per_nm2": {"Cu–Cu": -17.7}, "shortest_distances_A": {"Cu–Cu": {"here": 2.31, "in_the_bulk": 2.53}}, "roomiest_hole's_distance_to_its_atoms_A": {"here": 2.06, "in_the_bulk": 1.79}}, "clean": {"repeat's_area_A2": 95.9, "excess_volume_A3_per_A2": 0.21, "disturbed_atoms_per_nm2": 38.6, "thickness_of_their_layer_A": 5.9, "change_in_pairs_within_3.05_A_per_nm2": {"Cu–Cu": -10.4}, "shortest_distances_A": {"Cu–Cu": {"here": 2.29, "in_the_bulk": 2.53}}, "roomiest_hole's_distance_to_its_atoms_A": {"here": 2.0, "in_the_bulk": 1.79}}}, "structure": {"repeat_in_the_plane_A": [[9.1162, 0.0, 0.0], [2.1037, 10.5187, 0.0]], "lower_crystal": {"fills_the_heights_below_A": -0.179, "vectors_A": [[0.7012, 3.5062, 0.0], [-8.415, 3.5062, 0.0], [-2.4544, 0.4909, 0.3576]], "atoms_A": [["Cu", 0.0, 0.0, 0.0]]}, "atoms_between_A": [["Cu", 0.695, 3.505, -0.014], ["Cu", 0.0, 0.0, 0.0], ["Cu", 1.409, 7.014, 0.014], ["Cu", 8.064, 7.506, 0.361], ["Cu", 7.362, 4.003, 0.371], ["Cu", 6.655, 0.486, 0.376], ["Cu", 4.206, 0.981, 0.711], ["Cu", 5.607, 7.994, 0.713], ["Cu", 4.911, 4.489, 0.717], ["Cu", 1.75, 1.469, 1.05], ["Cu", 2.452, 4.982, 1.054], ["Cu", 3.155, 8.484, 1.061], ["Cu", 8.4, 1.958, 1.427], ["Cu", 9.118, 5.481, 1.437], ["Cu", 9.811, 8.974, 1.446], ["Cu", 5.958, 2.461, 1.793], ["Cu", 6.664, 5.973, 1.794], ["Cu", 7.351, 9.453, 1.809], ["Cu", 4.204, 6.454, 2.125], ["Cu", 4.9, 9.946, 2.135], ["Cu", 3.514, 2.951, 2.145], ["Cu", 1.04, 3.437, 2.45], ["Cu", 2.438, 10.44, 2.481], ["Cu", 1.75, 6.954, 2.513], ["Cu", 7.722, 3.954, 2.865], ["Cu", 8.414, 7.439, 2.874], ["Cu", 6.984, 0.395, 2.889], ["Cu", 4.548, 0.898, 3.209], ["Cu", 5.946, 7.907, 3.233], ["Cu", 5.28, 4.451, 3.239], ["Cu", 2.795, 4.92, 3.526], ["Cu", 2.104, 1.394, 3.526], ["Cu", 3.486, 8.409, 3.565], ["Cu", 8.719, 1.881, 3.891], ["Cu", 9.479, 5.428, 3.944], ["Cu", 10.152, 8.901, 3.971], ["Cu", 6.306, 2.412, 4.261], ["Cu", 7.037, 5.934, 4.331], ["Cu", 7.669, 9.33, 4.35], ["Cu", 4.523, 6.378, 4.634], ["Cu", 5.239, 9.852, 4.646], ["Cu", 3.896, 2.916, 4.65], ["Cu", 1.355, 3.344, 4.871], ["Cu", 2.76, 10.399, 4.949], ["Cu", 2.081, 6.885, 5.064], ["Cu", 8.063, 3.921, 5.352], ["Cu", 8.777, 7.361, 5.414], ["Cu", 7.254, 0.296, 5.423], ["Cu", 4.866, 0.836, 5.641], ["Cu", 5.689, 4.481, 5.804], ["Cu", 6.237, 7.756, 5.828], ["Cu", 2.509, 1.357, 5.971], ["Cu", 3.053, 4.782, 5.974], ["Cu", 3.852, 8.356, 6.038], ["Cu", 8.933, 1.804, 6.348], ["Cu", 9.803, 5.314, 6.498], ["Cu", 10.347, 8.935, 6.542], ["Cu", 6.602, 2.342, 6.66], ["Cu", 7.926, 9.134, 6.968], ["Cu", 4.562, 6.219, 7.128], ["Cu", 5.565, 9.858, 7.192], ["Cu", 1.54, 3.102, 7.239], ["Cu", 4.323, 3.049, 7.28], ["Cu", 7.672, 6.308, 7.323], ["Cu", 1.066, 0.06, 7.382], ["O", 2.841, 8.687, 7.692], ["Cu", 2.126, 6.892, 7.75], ["Cu", 8.212, 3.838, 7.809], ["Cu", 5.275, 0.726, 7.972], ["Cu", 7.7, 0.412, 8.179], ["Cu", 5.942, 7.738, 8.385], ["Cu", 2.738, 4.703, 8.388], ["Cu", 2.919, 1.501, 8.506], ["Cu", 6.034, 4.975, 8.577], ["Cu", 9.192, 8.093, 8.778], ["Cu", 6.404, 2.588, 9.007], ["Cu", 9.554, 5.592, 9.029], ["Cu", 3.748, 8.776, 9.402], ["Cu", 0.842, 3.154, 9.472], ["Cu", 4.094, 6.282, 9.586], ["Cu", 0.997, 0.702, 9.622], ["Cu", 7.23, 9.36, 9.703], ["Cu", 4.313, 3.652, 9.83], ["Cu", 7.48, 6.667, 9.945], ["Cu", 4.684, 1.253, 10.149], ["Cu", 7.819, 4.208, 10.258], ["Cu", 10.513, 9.694, 10.33], ["Cu", 1.869, 7.216, 10.391], ["Cu", 8.127, 1.714, 10.432], ["Cu", 2.238, 4.767, 10.765], ["Cu", 5.041, 10.279, 10.861], ["Cu", 5.471, 7.823, 10.916], ["Cu", 2.557, 2.243, 10.945], ["Cu", 5.734, 5.265, 11.153], ["Cu", 8.845, 8.241, 11.349], ["Cu", 6.447, 0.249, 11.415], ["Cu", 6.083, 2.794, 11.447], ["Cu", 9.228, 5.773, 11.589], ["Cu", 3.272, 8.797, 11.849], ["Cu", 9.561, 3.286, 11.88], ["Cu", 0.786, 0.773, 11.98], ["Cu", 3.646, 6.327, 12.064], ["Cu", 3.967, 3.817, 12.325], ["Cu", 6.804, 9.332, 12.367], ["Cu", 4.315, 1.31, 12.497], ["Cu", 7.134, 6.811, 12.511], ["Cu", 7.477, 4.334, 12.779], ["Cu", 10.275, 9.798, 12.88], ["Cu", 7.817, 1.817, 12.931], ["Cu", 1.522, 7.325, 12.951], ["Cu", 1.863, 4.843, 13.234], ["Cu", 4.677, 10.342, 13.394], ["Cu", 2.204, 2.345, 13.422], ["Cu", 5.044, 7.858, 13.441], ["Cu", 5.373, 5.361, 13.674], ["Cu", 8.535, 8.353, 13.905], ["Cu", 5.717, 2.865, 13.905], ["Cu", 6.086, 0.346, 13.913], ["Cu", 8.884, 5.868, 14.121], ["Cu", 9.218, 3.37, 14.362], ["Cu", 2.931, 8.876, 14.385], ["Cu", 0.457, 0.862, 14.424], ["Cu", 3.275, 6.386, 14.571], ["Cu", 3.611, 3.892, 14.826], ["Cu", 6.435, 9.4, 14.885], ["Cu", 3.965, 1.394, 14.933], ["Cu", 6.785, 6.896, 15.03]], "upper_crystal": {"fills_the_heights_above_A": 15.154, "vectors_A": [[9.1162, 0.0, 0.0], [2.1037, 10.5187, 0.0], [0.3506, -2.5011, 0.1192]], "atoms_A": [["Cu", 6.776, 6.901, 15.094]]}}, "run_times": ["relaxations of the guest in the boundary's holes, on the learned potential PET-MAD (251 atoms): 1,063 s on 32 vCPUs (AMD EPYC).", "r²SCAN relaxation of the boundary with its guest, in our DFT code (251 atoms): 15 s on one H100.", "r²SCAN single points of the grains' perfect crystals, in our DFT code, 2 runs (1 atoms): 8 to 14 s each on one H200.", "r²SCAN relaxation of the clean boundary, in our DFT code (249 atoms): 11 s on one H200.", "relaxations of the guest in the perfect crystal's holes, on the learned potential PET-MAD (145 atoms): 118 s on 16 vCPUs (AMD EPYC).", "r²SCAN relaxation of the guest in the perfect crystal, in our DFT code, 3 runs (144 to 145 atoms): 145 to 305 s each on 16 vCPUs (AMD EPYC).", "r²SCAN single point of the perfect supercell, in our DFT code (144 atoms): 45 s on 16 vCPUs (AMD EPYC).", "r²SCAN single point of the guest in the perfect crystal, in our DFT code (145 atoms): 108 s on one H200.", "r²SCAN single point of the perfect supercell, in our DFT code (144 atoms): 127 s on one H200.", "PBEsol relaxation of the bulk, in our DFT code (1 atoms): 6 s on 16 vCPUs (AMD EPYC).", "PBEsol single point of the guest in the perfect crystal, in our DFT code (145 atoms): 56 s on one H200.", "PBEsol single point of the perfect supercell, in our DFT code (144 atoms): 35 s on one H200.", "RPBE relaxation of the bulk, in our DFT code (1 atoms): 6 s on 16 vCPUs (AMD EPYC).", "RPBE single point of the guest in the perfect crystal, in our DFT code (145 atoms): 69 s on one H200.", "RPBE single point of the perfect supercell, in our DFT code (144 atoms): 41 s on one H200.", "r²SCAN single point of the bicrystal with its guests, in our DFT code (251 atoms): 81 s on one H200.", "PBEsol single point of the bicrystal with its guests, in our DFT code (251 atoms): 48 s on one H200.", "PBEsol single points of the grains' perfect crystals, in our DFT code (1 atoms): 14 s on one H200.", "RPBE single point of the bicrystal with its guests, in our DFT code (251 atoms): 47 s on one H100.", "RPBE single points of the grains' perfect crystals, in our DFT code (1 atoms): 12 s on one H200.", "r²SCAN single point of the bicrystal, in our DFT code (249 atoms): 128 s on one H200.", "PBEsol single point of the bicrystal, in our DFT code (249 atoms): 43 s on one H200.", "RPBE single point of the bicrystal, in our DFT code (249 atoms): 45 s on one H200.", "r²SCAN transmission in our DFT code, 2 runs (378 to 379 atoms): 236 to 243 s each on one H200.", "PBEsol transmission in our DFT code, 2 runs (378 to 379 atoms): 215 to 226 s each on one H200.", "LAK transmission in our DFT code (379 atoms): 316 s on one H100.", "LAK transmission in our DFT code (378 atoms): 264 s on one H200.", "r²SCAN relaxation of the boundary with its guests taken out again, in our DFT code (249 atoms): 15 s on one H200."]}